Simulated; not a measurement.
{"formula": "Y4Al4O11", "space_group": "Pm", "property": "second-order optical susceptibility", "method": {"name": "r²SCAN perturbation theory to third order, for the electrons at low frequency with the ions held", "program": "The DFT code, with our own scripts for the figures over directions", "known_error": "In our tests on 17 crystals with gaps over 1.5 eV in r²SCAN, a main entry was typically 15% from the one measured with infrared light and at worst 3 times it, in NaNO₂, and small entries were far rougher."}, "notes": ["The response has local fields but no excitons, and keeps r²SCAN's own gap, which is about 2.4 eV on its k-mesh, though a mesh can miss the band edges.", "d is half of χ⁽²⁾, in Voigt's notation with x, y and z along a, b and c. Symmetry, and Kleinman's at low frequency, gives the entries that aren't listed, and all change sign in the inverted crystal.", "A powder's d is Kurtz and Perry's root mean square over orientations, which ignores phase matching. The largest d is a size, without its sign.", "A direction in square brackets is a lattice vector's.", "The remaining notes are on the crystal's structure and ground state.", "The gap in r²SCAN is typically 20 to 30% too narrow, by our tests."], "values": {"powder_d_pm_per_V": 5.01, "largest_d_with_pump_and_harmonic_polarised_alike_pm_per_V": 10.5, "light_polarised_for_that_d": "along [1 0 −1]", "d_pm_per_V": {"d31": -6.65, "d13": 2.95, "d33": -2.82, "d11": -1.8, "d32": 1.44, "d12": 0.21}, "refractive_indices_for_light_polarised": {"along b": 2.09, "at θ = 35° from z and φ = 180° from x": 2.153, "at θ = 55° from z and φ = 0° from x": 2.222}, "miller_ratio_pm_per_V": 0.103}, "structure": {"cell": {"a": 5.176, "b": 7.346, "c": 5.321, "beta": 90.16}, "sites": [["Y", "1a", 0, 0, 0], ["Y", "1a", 0.4789, 0, 0.5011], ["Y", "1b", 0.4996, 0.5, 0.6038], ["Y", "1b", 0.9801, 0.5, 0.1088], ["Al", "2c", 0.4905, 0.2509, 0.0527], ["Al", "2c", 0.9896, 0.2525, 0.554], ["O", "1a", 0.571, 0, 0.075], ["O", "1a", 0.9085, 0, 0.5735], ["O", "1b", 0.4084, 0.5, 0.0314], ["O", "2c", 0.1967, 0.2087, 0.2599], ["O", "2c", 0.2845, 0.208, 0.7585], ["O", "2c", 0.6969, 0.2939, 0.3463], ["O", "2c", 0.7841, 0.2918, 0.8473]], "relaxed_in": "r²SCAN", "starting_structure": "a calculated one from the Open Quantum Materials Database"}, "ground_state": {"method": "r²SCAN", "program": "dft", "energy_above_hull_meV_per_atom": 81, "magnetic_order": "none"}, "notes_on_the_results": {"notes": ["Miller's ratio is the powder's d over the cube of the mean linear susceptibility. The run bounds its own numerical error at 0.01 pm/V in an entry of d."]}, "run_times": {"this_property": ["r²SCAN DFPT Raman tensors and χ⁽²⁾ with their ground state (19 atoms, 75 k-points, further k-points of its own for the field's response): 4.4 min on 16 vCPUs (Intel Xeon)."]}}